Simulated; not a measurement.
{"formula": "YMg8Ag4", "space_group": "I4/mmm", "property": "orbital make-up of the electronic states", "method": {"name": "r²SCAN, with Löwdin's projections of the states", "program": "our DFT code", "known_error": "In our tests on 61 crystals, our DFT code and VASP agreed within 0.05 eV on a centre and 1 point on a share nine times in ten, but another choice of orbitals often changes a share by 10 to 60% of itself, and typically moves a centre by 0.1 eV, or by 0.3 for an early metal's d and 0.7 for a metal's p."}, "notes": ["Our DFT code projects the states on free atoms' orbitals, made orthogonal by Löwdin's method, and our own script averages over energy, so counts and shares are approximate.", "A shell's centre is the mean energy of the middle 80% of its filled states, over all its element's atoms, and its marks are the means around their 10% and 90% points. Its count includes its share of the bonds, so a formally empty shell has one too.", "Energies are from the Fermi level, and states are counted down to −12 eV, or −17 for Y 4d. A shell may have gaps between its marks, so its centre is a mean and needn't be a level. Weight in a distant band can pull a mark far out, and the centre too.", "Densities of states are of both spins, and are converged to about 5%, except beside narrow peaks and in dips. Those at the Fermi level are averaged over about 0.1 eV, so beside a steep edge they take in its tail.", "The d shell of Y is wide enough to take in part of the neighbours' states, so its weight in the filled states and at the Fermi level can be too high."], "caution": "Some of these results are doubtful; see the notes after them.", "values": {"filled_shells": {"Y 4d": {"electrons_per_atom": 2.6, "centre_eV": -1.23, "lower_mark_eV": -4.3, "upper_mark_eV": -0.1}, "Ag 4d": {"electrons_per_atom": 9.9, "centre_eV": -5.27, "lower_mark_eV": -6.0, "upper_mark_eV": -4.5}}, "states_at_the_fermi_level_per_eV_per_atom": 0.47, "mean_states_per_eV_per_atom_in_ranges_from_the_fermi_level": {"−1.5 to 0 eV": 0.42, "−0.3 to 0 eV": 0.5, "0 to 0.3 eV": 0.5, "0 to 1.5 eV": 0.36}, "shares_at_the_fermi_level_percent": {"Y 4d": 30, "Ag 4d": 3, "the rest": 67}, "states_at_the_fermi_level_per_eV_per_atom_of_its_element": {"Y 4d": 1.84, "Ag 4d": 0.041}}, "structure": {"cell": {"a": 9.76, "c": 5.62}, "sites": [["Y", "2a", 0, 0, 0], ["Mg", "8i", 0.343, 0, 0], ["Mg", "8j", 0.2864, 0.5, 0], ["Ag", "8f", 0.25, 0.25, 0.25]], "relaxed_in": "r²SCAN", "starting_structure": "a calculated one from the Alexandria database"}, "ground_state": {"method": "r²SCAN", "program": "our DFT code", "energy_above_hull_meV_per_atom": 11, "magnetic_order": "none"}, "notes_on_the_results": {"notes": ["Within 1.5 eV of the Fermi level the density of states, per eV and atom and averaged over about 0.1 eV, is highest (0.51) at +0.20 eV. It stays above half of that from −2.78 to +1.48 eV, which reaches beyond those 1.5 eV. Within 1.5 eV of the Fermi level it is lowest (0.24) at the upper end of that range.", "The rest of the states lies in shells that aren't named, such as most elements' outer s, or in no orbital, as between the atoms. At the Fermi level it is so large that the named shells are a poor description. Most metals' empty p shells aren't projected on, so their neighbours' counts and shares take in part of that weight."]}, "run_times": {"this_property": ["Our DFT code, r²SCAN single point with density of states (13 atoms, 7×7×7 k-mesh, 14×14×14 k-mesh for the density of states): 32 s on 16 vCPUs (AMD EPYC)."]}}